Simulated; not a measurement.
{"formula": "TiPdGe", "space_group": "P6_3mc", "property": "plasma frequency and Fermi velocity", "method": {"name": "r²SCAN", "program": "The DFT code and BoltzTraP2 26.3.1", "known_error": "In our tests on 28 metals, its plasma frequencies missed the measured ones by 13% in the median and were mostly too high, most of all in the magnets Fe and FeSn, at 1.7 and 2.6 times the measured."}, "notes": ["BoltzTraP2 interpolated the bands from 470 irreducible k-points. The sums over the Fermi surface are at 300 K, without spin–orbit coupling, averaged over magnetic domains. The plasma frequency is Drude's, unscreened. All electrons are taken to have one mean free path λ, which isn't calculated. Correlations that make electrons heavier are left out.", "These are the figures of the magnetic order that is given, and can change much with that order."], "caution": "The crystal's structure or ground state is in some doubt; see the notes after the results.", "values": {"plasma_frequency_eV": 2.48, "rms_fermi_velocity_1e5_m_per_s": 4.18, "resistivity_times_mean_free_path_1e-16_ohm_m2": 36.2, "lowest_plasma_frequency_eV": 2.13, "highest_plasma_frequency_eV": 2.64, "resistivity_times_mean_free_path_along_best_axis_1e-16_ohm_m2": 34.3, "resistivity_times_mean_free_path_along_worst_axis_1e-16_ohm_m2": 40.6}, "structure": {"cell": {"a": 4.202, "c": 6.245}, "sites": [["Ti", "2a", 0, 0, 0], ["Pd", "2b", "1/3", "2/3", 0.1868], ["Ge", "2b", "1/3", "2/3", 0.7795]], "relaxed_in": "r²SCAN", "starting_structure": "a calculated one from the Open Quantum Materials Database"}, "ground_state": {"method": "r²SCAN", "program": "dft", "energy_above_hull_meV_per_atom": 76, "magnetic_order": "antiferromagnetic"}, "notes_on_the_results": {"notes": ["The plasma frequency is 2.64 eV in the ab plane and 2.13 along c, with a root mean square of 2.48. On their own k-mesh, these sums have 0.21 states per eV and atom at the Fermi level.", "The resistivity times λ is 34.3 × 10⁻¹⁶ Ω m² in the ab plane and 40.6 along c, with a harmonic mean of 36.2.", "The remaining notes are on the crystal's structure and ground state.", "The crystal lies 76 meV per atom above another structure of this formula, one from the Materials Project in space group Pnma.", "Only some starts reach its moments, and DFT often gives such a metal moments that the real one lacks, so this one's may not be real."]}, "run_times": {"this_property": ["r²SCAN single point with band energies, 5 runs (12 atoms, 576 k-points, spin-polarised): from 57 s (bands at 81 k-points) to 2.1 min (bands at 200 k-points) on 16 vCPUs (Intel Xeon), summing to 8.4 min.", "BoltzTraP2, band interpolation and Boltzmann transport, 3 runs (12 atoms): from 4 s (12 bands, 81 irreducible k-points) to 7 s (16 bands, 470 irreducible k-points) on 4 vCPUs (AMD EPYC), summing to 15 s.", "Together these used 2.3 vCPU-hours."]}}